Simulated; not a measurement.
{"formula": "CuRu2(P2O7)2", "space_group": "P-1", "property": "plasma frequency and Fermi velocity", "method": {"name": "r²SCAN", "program": "The DFT code and BoltzTraP2 26.3.1", "known_error": "In our tests on 28 metals, its plasma frequencies missed the measured ones by 13% in the median and were mostly too high, most of all in the magnets Fe and FeSn, at 1.7 and 2.6 times the measured."}, "notes": ["BoltzTraP2 interpolated the bands from 1198 irreducible k-points. The sums over the Fermi surface are at 300 K, without spin–orbit coupling. The plasma frequency is Drude's, unscreened. All electrons are taken to have one mean free path λ, which isn't calculated. Correlations that make electrons heavier are left out.", "These are the figures of the magnetic order that is given, and can change much with that order.", "The remaining notes are on the crystal's structure and ground state.", "r²SCAN binds monovalent Cu in oxides too weakly against divalent Cu and the metal, by about 0.1 eV for each Cu atom in our test against measurement. So it makes Cu₂O unstable against CuO and Cu, though the real one is stable.", "Without a U, r²SCAN can turn an insulating oxide or halide with moments into a metal.", "r²SCAN can give a metal moments that are too large, or that the real one lacks, and can choose the wrong order."], "caution": "The crystal's structure or ground state is in some doubt; see the notes after the results.", "structure": {"cell": {"a": 4.82, "b": 6.767, "c": 8.178, "alpha": 92.75, "beta": 92.12, "gamma": 107.6}, "sites": [["Cu", "1a", 0, 0, 0], ["Ru", "1b", 0, 0, 0.5], ["Ru", "1e", 0.5, 0.5, 0], ["P", "2i", 0.0363, 0.66, 0.7695], ["P", "2i", 0.3833, 0.7471, 0.3134], ["O", "2i", 0.1467, 0.8473, 0.6707], ["O", "2i", 0.1241, 0.2858, 0.0804], ["O", "2i", 0.1772, 0.8804, 0.3216], ["O", "2i", 0.1961, 0.5125, 0.343], ["O", "2i", 0.2802, 0.5753, 0.817], ["O", "2i", 0.3839, 0.2151, 0.5496], ["O", "2i", 0.4869, 0.751, 0.1389]], "relaxed_in": "r²SCAN", "starting_structure": "a calculated one from the Materials Project"}, "values": {"plasma_frequency_eV": 0.67, "rms_fermi_velocity_1e5_m_per_s": 1.13, "resistivity_times_mean_free_path_1e-16_ohm_m2": 130, "lowest_plasma_frequency_eV": 0.34, "highest_plasma_frequency_eV": 1.0, "resistivity_times_mean_free_path_along_best_axis_1e-16_ohm_m2": 64.1, "resistivity_times_mean_free_path_along_worst_axis_1e-16_ohm_m2": 418, "spin_polarisation_of_current_percent": -100}, "ground_state": {"method": "r²SCAN", "program": "dft", "energy_above_hull_meV_per_atom": 18, "magnetic_order": "ferromagnetic"}, "notes_on_the_results": {"notes": ["The plasma frequency is 1.00 eV at 19° from c, 0.51 at 7° from a and 0.34 at 19° from the normal to the ac plane, with a root mean square of 0.67.", "The resistivity times λ is 64.1 × 10⁻¹⁶ Ω m² at 19° from c, 198 at 9° from a and 418 at 19° from the normal to the ac plane, with a harmonic mean of 130.", "The mean plasma frequency is 0.00 eV for the majority spin and 0.67 eV for the minority spin, which add in squares. In these sums the two spins have 0.00 and 0.16 states per eV and atom. With one relaxation time, the current's spin polarisation is 100%, in favour of the minority spin.", "The remaining notes are on the crystal's structure and ground state.", "The ground state's Fermi level lies about 0.8 eV below a gap of about 0.8 eV, with 3 holes between them for every 21 atoms.", "The ground state leaves out spin–orbit coupling, which is strong on Ru, and can change or remove the moments, and with them the order and any gap."]}, "run_times": {"this_property": ["r²SCAN single point with band energies, 6 runs (21 atoms, 480 k-points, spin-polarised): from 80 s (bands at 176 k-points) to 2.3 min (bands at 434 k-points) on 16 vCPUs (AMD EPYC), summing to 12 min.", "BoltzTraP2, band interpolation and Boltzmann transport, 3 runs (21 atoms, 5 bands): from 3 s (176 irreducible k-points) to 7 s (1,198 irreducible k-points) on 4 vCPUs (AMD EPYC), summing to 13 s.", "Together these used 3.2 vCPU-hours."]}}